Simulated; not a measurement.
{"film": "Rh", "face": "Rh(111)", "precursor": "Rh(C2H4)2(acac)", "co_reactants": ["HCOOH"], "abbreviations": {"Hacac": "acetylacetone (enol), C5H8O2", "acac": "acetylacetonate, C5H7O2"}, "about": "A calculated cycle of thermal atomic layer deposition (ALD), in growth on one face of the film itself, so it says nothing of nucleation on another material. Its values are calculated, and use a measurement only where they say so. The precursor and the process may never have been tried, and volatility wasn't calculated. * marks an adsorbed species, (g) a gas and (s) a solid. Formulas show which atoms are joined, and no multiple bonds.", "caveat": "In rev-vdW-DF2's tests of this slab with Cl, CO and an adatom, a finer k-mesh than the energies' moved an energy of adsorption by up to 0.01 eV (0.6%), a wider cell (where the site was the same) by 0.04 eV (2.1%), and more held layers by 0.06 eV (3.0%), where the percentages are of those energies' mean size. The clean slab has no moment in rev-vdW-DF2, but r²SCAN+rVV10 has a magnetic state that is 3 meV an atom lower, which isn't used.", "series": ["Thermal ALD on Rh(111) with HCOOH, in which the metal's precursor changes", "Thermal ALD on Rh(111) from Rh(C2H4)2(acac), in which the co-reactant changes", "Thermal ALD from Rh(C2H4)2(acac) and HCOOH, in which the film or its face changes"], "conditions": "Rh(C2H4)2(acac) at 10 Pa for 2 s, then HCOOH at 100 Pa for 10 s, each followed by 5 s in vacuum.", "method": {"slab": "The slab was cut from the crystal at rev-vdW-DF2's lattice (a = 3.811 Å), and is 6.6 Å thick, with its lowest 50% of atoms held.", "dft": "Plane-wave PAW DFT in our DFT code. Each adsorbed fragment and each step was calculated alone on a slab about 11 to 14 Å wide. Learned potentials proposed poses and paths, and rev-vdW-DF2 gave the structures and the adsorbates' harmonic vibrations. r²SCAN+rVV10, optB88-vdW and RPBE are single points on those. optB88-vdW is close kin to rev-vdW-DF2, so their agreement shows little. RPBE has no dispersion, and can leave a molecule unbound on those structures, which acts as a false barrier to its landing, so its kinetics means little for bulky precursors.", "network": "The steps were listed by rule: the loss of each ligand, the scissions of small fragments, chosen transfers of H and of ligands, and the ways to volatile products. A step outside that list may be faster. A metal complex or silane that any of our cycles doses is taken only in the pose in which it lands, even where a step makes it on the face. Some have a form that is lower by 0.2 to about 2 eV, so such a step can be far too slow. A larger ligand breaks down only by the one or two routes that a rough search with the learned potential PET-MAD found easiest, and takes H in one order. That choice matters: for one Ru precursor, adding other cycles' carbon fragments cut the growth 7 to 600 times, and the precursor's own deposition thousands of times.", "rates": "Harmonic transition-state theory, on the adsorbates' own modes less a saddle's lowest, with those under 50 cm⁻¹ raised to that, and ideal gases with their full entropy. There's no tunnelling, and equivalent paths count once. Diffusion and a molecule's landing in its adsorbed state are assumed to have no barrier. An atom joins or leaves a solid, with no barrier, as a bare adatom. On a flat face a lone one usually lies well above the solid, so the last ligand may leave more easily at a real step or island. A metal atom can also do so with one of the face's O, as at a kink, and in a further run with one halogen. Either can give etching, which may or may not be real. Where DFT's layers of a compound film's own elements, or of Al or Zn, gather into islands, atoms also pass straight between those and the solids, which can speed etching as well as growth, though a step's values are a lone adatom's. Other atoms first have to leave theirs.", "simulation": "Our own mean-field rate equations, with 15 sites a nm² and nothing fitted to measurements, ran from the clean face for up to 100 cycles. Residues can go on building up for thousands, so even a growth that isn't marked as still changing may later fall, or stop. By-products never return, one with a metal, Si or B but no C or H leaves no faster than its vapour pressure in that functional allows (where it isn't also a reactant, and the calculated solids and 100 Pa of O2 can make it up; RPBE's is often many powers of ten above the others', and can give false etching), and the face keeps its structure. In a cycle, residues stay on top and block the face, and a solid that their chemical potentials favour is only noted. The precursor was also run by itself, on the steps that all its cycles on this face share, and once more with its metal's carbides, nitrides, oxides and phosphides free to grow and one atomic layer of the film within reach. Any carbon of its own can also become graphite, with no barrier, in a third such run, and in no other. In those three its own O, and its N except on a nitride, are crowded as its other fragments are. No other solid has a surface of its own, so the model can miss the growth of an oxide that ends a real window. The cycles ended sooner only where they repeated exactly, or were very slow to integrate. Any others are marked as still changing if their deposit varied by over 5% plus 0.005 atoms a nm² in the last 30, unless they swing. A swing's mean can depend on the time steps. Bare foreign adatoms that are under 1e-20 a site name no solid, unless the face also holds islands of them, or bare carbon chains.", "crowding": "A fragment's binding weakens as in DFT's layers of it, or of one with the same two or more atoms other than H, and steeply beyond the densest, which a small cell can make too sharp for a large ligand. Any other, and NH3, is raised by the layer's spreading pressure times its van der Waals footprint, and if it's volatile by at most its binding. Any attraction in DFT's layers is left out, unless single atoms gather into islands. A gas with a calculated vapour pressure counts as volatile above 1e-4 Pa, a sharp switch that can itself start or stop the growth. Only this cycle's own layers lend their curves, so another cycle on this face may crowd the same fragment differently. A molecule that may lie on top of the layer takes almost no room, so one that evaporates slowly can pile up past a layer. A metal complex's saddle is raised as its reactants are, and any other by the mean of its two sides. There are no hydrogen bonds between unlike species, so NH3 and H2O are hindered too much. In 5678 of our rev-vdW-DF2 calculations of a fragment or a saddle in a layer of another, made after this rule was chosen, the mean rise was 0.52 eV, and 0.80 eV by this rule, whose mean error was 0.50 eV (77% of the rises' mean size). 40% of those layers were of O, CO, Cl or F, and 75% on pure metals. A full layer can jam, since a step's products need their whole size in it, which can give a false lack of growth. Growth can be very sensitive to those sizes: making one residue 7% smaller cut one cycle's a hundredfold, and giving fragments that differ only in H their own sizes, in place of one, moved some onsets by over 200 K, in several functionals alike. The model also assumes that H crowds only H, that bare metal atoms crowd only each other, that a co-reactant's own O, N, halogen, Si, B, Al or Zn species crowd only each other (but for O beside a halide or oxide precursor), and that all the rest crowd each other. In DFT's layers those groups do crowd each other. The assumption stands in for a real layer's defects and for reactions on top of it, so the groups' amounts can add up to more than a real face holds. One further run has a single group. Where a layer was calculated in two cells, and its lone fragment binds more strongly in the wider one than in the narrower, that gain is left out, as is any smaller repulsion."}, "checks_against_measurements": ["This model missed our pass mark against published processes (70% of each outcome right, and temperatures within 50 K, better than guessing their median and 75% in order). So did an earlier version, whose cases guided its changes. It ran at its own doses, on flat faces, and is fitted to no case, but wasn't built blind to any. Growth counted, self-limited or not, at any temperature that the paper tried, unless one foreign solid stayed favoured. The figures are rev-vdW-DF2's. Its new cases are too few for a pass. Of 6 processes that grew the metal, it grew it in 3, but all of those are just old cases with one more dose. In 6 that grew an oxide or a nitride, it grew no metal, but nothing else either. For 7 precursors, its temperatures of decomposition were a mean 219 K from the published ones (42% of the absolute temperature; +162 K with its sign), or 120 K (23%; +40 K) if their carbon can become graphite, against 85 K for guessing their median. Many of the published ones are only upper bounds, and one is disputed. On the old cases, which are no test of the changes, it grew the metal in 19 of the 24 that did (RPBE in 4, and rev-vdW-DF2 in 2 if every adsorbate crowds every other), and wrongly in 3 of the 11 that didn't. It was off by 78 K (16%; +58 K) in 18 lowest reported temperatures of growth, against 47 K for guessing, and by 267 K (50%; +255 K) in 8 of decomposition, or 126 K (24%; +37 K) with graphite, against 86 K. Temperatures outside 50 to 650 °C count as those ends, and without graphite 9 of the 15 precursors didn't decompose below 650 °C. Most of the processes that grew the metal burn the ligands of Ru, Rh or Ir, and none confirms the model's growth from a chloride, or of a silicide or an aluminide.", "Against the tabulated enthalpies of 26 whole reactions of 12 precursors (halides, carbonyls and RuO₄), for each molecule of precursor, the mean absolute error was 1.57 eV (47% of the mean size) in rev-vdW-DF2, 1.59 (47%) in r²SCAN+rVV10, 1.94 (57%) in optB88-vdW and 1.76 (52%) in RPBE. Every one was too far uphill in every method, so the methods' spread doesn't show this error. VASP repeated three of them in all but RPBE, and was a further 0.05 to 0.36 eV uphill (2% to 13% of the error). In rev-vdW-DF2, 93 differences between them of over 0.3 eV (5.1 on average) were 15% off, and 95% had the right sign. So rev-vdW-DF2 missed our pass mark (0.5 eV and 15%). For 3 that burn two precursors' ligands, the mean absolute error was 5.53 eV (8.9% of the mean size) in rev-vdW-DF2, 4.46 (7.1%) in r²SCAN+rVV10, 5.67 (9.1%) in optB88-vdW and 4.88 (7.8%) in RPBE. So rev-vdW-DF2 missed our pass mark (the same).", "Against 15 barriers of small molecules on Ru, Rh, Ir and NiAl, derived from measurements (three are those of functionals that match molecular beams, one of them RPBE), the mean absolute error was 0.41 eV (46% of the mean size) in rev-vdW-DF2, 0.50 (55%) in r²SCAN+rVV10, 0.35 (39%) in optB88-vdW and 0.16 (18%) in RPBE. On average rev-vdW-DF2 put the 7 from the gas 0.56 eV (77%) too low, the 5 splittings on the surface 0.29 eV (31%) too low and the 3 recombinations 0.28 eV (22%) too high. In rev-vdW-DF2, 29 differences between them of over 0.2 eV (0.87 on average) were 58% off, and 86% had the right sign. So rev-vdW-DF2 missed our pass mark (0.2 eV and 25%, with differences under 50% off and 85% right in sign). RPBE met it. Trends between faces are barely tested. No measured case had a halogen, a precursor or a large ligand, or was on Mo or a silicide.", "Against 9 binding energies of H, O and small molecules on Ru, Rh and Ir, derived from measurements, the mean absolute error was 0.33 eV (29% of the mean size) in rev-vdW-DF2, 0.49 (43%) in r²SCAN+rVV10, 0.33 (29%) in optB88-vdW and 0.29 (25%) in RPBE. In rev-vdW-DF2, all of them were too strong. RPBE's error is mostly that of NH₃ and two alkanes, which it binds too weakly or not at all. In rev-vdW-DF2, 7 differences between them of over 0.2 eV (0.61 on average) were 25% off, and 100% had the right sign. So rev-vdW-DF2 missed our pass mark (0.2 eV and 25%, with differences under 50% off and 85% right in sign). Trends between faces are barely tested. No measured case had a halogen, a precursor or a large ligand, or was on Mo or a compound."], "this_network": {"fragments": 56, "steps": {"with a saddle": 88, "with an estimated top": 1}, "layers": 13}, "how_steps_are_given": "Each functional's list is the reaction energy and the barrier (electronic, in eV), and log10 of the rate constant per second at 200, 300 and 400 °C. All are for the bare face, and count from reactants that lie apart, so crowding changes them. A rate is the constant times each reactant's coverage, and a landing's is for one site at its dose's pressure. The bonds and the prefactor are rev-vdW-DF2's, and the prefactor goes with the electronic barrier at 300 °C. The lists of fastest steps rank only scissions, chosen transfers and desorption, and not additions or most other reverse steps, which may be faster.", "cycle": {"simulation": "rev-vdW-DF2's at 350 °C", "outcome": "self-limited growth, with solid C favoured", "its last cycle's balance for each Rh atom, to two figures, without traces but with side reactions, which an endless supply of gas can make huge": "Rh(C2H4)2(acac)(g) + 140000 HCOOH(g) → Rh(s) + 2.1 C2H4(g) + 140000 CO2(g) + 0.25 C2H2(g) + 1400 CO(g) + 140000 H2(g) + 1400 H2O(g)", "route": "One closed route along that cycle's net flows, for one unit of Rh. Others run beside it, so its net reaction needn't be the balance.", "net": {"reaction": "Rh(C2H4)2(acac)(g) + 7 HCOOH(g) → Rh(s) + 16 CO(g) + 29/2 H2(g)", "electronic energy, and free energy at 200, 300 and 400 °C with each gas at 1 bar, in eV": {"rev-vdW-DF2": [20.16, 1.69, -1.38, -4.48], "r²SCAN+rVV10": [22.21, 3.74, 0.66, -2.43], "optB88-vdW": [18.93, 0.46, -2.62, -5.71], "RPBE": [17.27, -1.2, -4.28, -7.37]}, "agreement": "The functionals disagree on the sign at 300 °C, where they differ by up to 4.94 eV, or 221% of its mean size.", "by_other_methods": {"about": "Enthalpy at 298 K, partly from measurement. The gases and the solid's free atoms are in each method, in Gaussians, with rev-vdW-DF2's vibrations. The atoms condense by their elements' measured enthalpies of sublimation (CRC Handbook, 2000), and a compound forms from its elements in rev-vdW-DF2. It has no spin–orbit coupling, whose lowering of a heavy atom would put deposition further downhill. No rate or simulation uses it. Against the tabulated enthalpies of 12 reductions of gaseous halides and oxides by H₂, the mean absolute error was 0.46 eV (20% of the mean size) in ωB97M-V, 0.55 (23%) in ωB97M(2) and 0.35 (15%) in CCSD(T). So ωB97M-V missed our pass mark (0.5 eV and 15%). On the 26 reactions by which the slabs' methods were checked, the mean absolute error was 0.72 eV (21% of the mean size) in ωB97M-V, 0.85 (25%) in ωB97M(2) and 0.32 (9.4%) in CCSD(T). On the 3 that burn ligands, the mean absolute error was 1.68 eV (2.7% of the mean size) in ωB97M-V, 1.68 (2.7%) in ωB97M(2) and 0.32 (2.1%) in CCSD(T) (on the 1 that gave a value). No scored case had Rh or Ir.", "enthalpy_at_25_°C_eV": {"CCSD(T)": 11.37, "ωB97M-V": 12.29, "ωB97M(2)": 12.17}}}, "doses": [{"dose": "Rh(C2H4)2(acac)", "sum": "Rh(C2H4)2(acac)(g) → Rh(s) + 2 CO(g) + 15/2 H2(g) + 7/2 C2*", "steps": [{"step": "Rh(C2H4)2(acac)(g) → Rh(C2H4)2(acac)*", "rev-vdW-DF2": [-2.46, 0.0, 3.7, 3.7, 3.6], "r²SCAN+rVV10": [-3.12, 0.0, 3.7, 3.7, 3.6], "optB88-vdW": [-2.48, 0.0, 3.7, 3.7, 3.6], "RPBE": [0.47, 0.47, -8.3, -7.4, -6.8]}, {"step": "Rh(C2H4)2(acac)* → Rh(CH3C(O)CHC(CH2)O)(C2H4)2* + H*", "rev-vdW-DF2": [-0.34, 0.45, 9.5, 10.1, 10.5], "r²SCAN+rVV10": [-0.42, 0.39, 10.1, 10.6, 10.9], "optB88-vdW": [-0.22, 0.54, 8.4, 9.2, 9.8], "RPBE": [-0.2, 0.55, 8.3, 9.1, 9.7], "bonds_at_the_saddle": "C–H 1.40 Å", "log10_prefactor": 14.0}, {"step": "Rh(CH3C(O)CHC(CH2)O)(C2H4)2* → Rh(C2H4)2* + CH3C(O)CHC(CH2)O*", "rev-vdW-DF2": [0.05, 0.43, 9.0, 9.8, 10.4], "r²SCAN+rVV10": [0.03, 0.37, 9.6, 10.3, 10.8], "optB88-vdW": [0.04, 0.36, 9.7, 10.4, 10.9], "RPBE": [-0.23, 0.31, 10.2, 10.8, 11.2], "bonds_at_the_saddle": "Rh–O 2.47 Å", "log10_prefactor": 13.6}, {"step": "CH3C(O)CHC(CH2)O* → CH2C(O)CHC(CH2)O* + H*", "rev-vdW-DF2": [-0.4, 0.26, 10.7, 10.9, 11.1], "r²SCAN+rVV10": [-0.52, 0.2, 11.3, 11.4, 11.6], "optB88-vdW": [-0.29, 0.39, 9.3, 9.8, 10.2], "RPBE": [-0.12, 0.52, 7.9, 8.7, 9.2], "bonds_at_the_saddle": "C–H 1.44 Å", "log10_prefactor": 13.2}, {"step": "CH2C(O)CHC(CH2)O* → CH2C(O)CHC(CH)O* + H*", "rev-vdW-DF2": [0.54, 1.13, 3.2, 5.1, 6.4], "r²SCAN+rVV10": [0.63, 1.24, 2.0, 4.1, 5.5], "optB88-vdW": [0.62, 1.2, 2.4, 4.4, 5.8], "RPBE": [0.38, 0.99, 4.7, 6.3, 7.4], "bonds_at_the_saddle": "C–H 1.58 Å", "log10_prefactor": 15.0}, {"step": "CH2C(O)CHC(CH)O* → CH2C(O)CHCO* + CH*", "rev-vdW-DF2": [-0.68, 0.52, 7.8, 8.7, 9.4], "r²SCAN+rVV10": [-0.86, 0.52, 7.8, 8.7, 9.4], "optB88-vdW": [-0.59, 0.6, 7.0, 8.1, 8.8], "RPBE": [-0.45, 0.65, 6.4, 7.6, 8.4], "bonds_at_the_saddle": "C–C 1.82 Å", "log10_prefactor": 13.3}, {"step": "Rh(C2H4)2* → Rh(C2H4)* + C2H4*", "rev-vdW-DF2": [-0.11, 0.09, 11.3, 11.4, 11.5], "r²SCAN+rVV10": [-0.08, 0.11, 11.2, 11.4, 11.5], "optB88-vdW": [-0.11, 0.11, 11.2, 11.3, 11.4], "RPBE": [-0.23, 0.16, 10.7, 10.9, 11.1], "bonds_at_the_saddle": "Rh–C 2.60 Å", "log10_prefactor": 12.3}, {"step": "CH2C(O)CHCO* → CH2C(CH)O* + CO*", "rev-vdW-DF2": [-0.26, 0.82, 5.4, 6.9, 7.9], "r²SCAN+rVV10": [-0.28, 0.91, 4.4, 6.1, 7.3], "optB88-vdW": [-0.23, 0.81, 5.5, 7.0, 8.0], "RPBE": [-0.44, 0.6, 7.7, 8.8, 9.6], "bonds_at_the_saddle": "C–C 1.83 Å", "log10_prefactor": 14.1}, {"step": "CH2C(CH)O* → CH2C(C)O* + H*", "rev-vdW-DF2": [-0.1, 0.45, 10.3, 10.9, 11.4], "r²SCAN+rVV10": [-0.17, 0.56, 9.1, 10.0, 10.6], "optB88-vdW": [-0.02, 0.47, 10.1, 10.8, 11.3], "RPBE": [-0.04, 0.23, 12.6, 12.9, 13.1], "bonds_at_the_saddle": "C–H 1.55 Å", "log10_prefactor": 14.9}, {"step": "CH2C(C)O* → CH2CO* + C*", "rev-vdW-DF2": [-0.29, 0.55, 8.4, 9.3, 10.0], "r²SCAN+rVV10": [-0.39, 0.65, 7.3, 8.5, 9.3], "optB88-vdW": [-0.27, 0.54, 8.5, 9.4, 10.1], "RPBE": [-0.27, 0.39, 10.1, 10.8, 11.2], "bonds_at_the_saddle": "C–C 1.99 Å", "log10_prefactor": 14.2}, {"step": "Rh(C2H4)* → Rh* + C2H4*", "rev-vdW-DF2": [0.35, 0.52, 6.8, 7.7, 8.4], "r²SCAN+rVV10": [0.32, 0.46, 7.4, 8.2, 8.8], "optB88-vdW": [0.35, 0.52, 6.7, 7.7, 8.3], "RPBE": [0.61, 0.83, 3.4, 4.9, 6.0], "bonds_at_the_saddle": "Rh–C 2.78 Å", "log10_prefactor": 12.3}, {"step": "CH2CO* → CHCO* + H*", "rev-vdW-DF2": [-0.17, 0.5, 9.6, 10.3, 10.8], "r²SCAN+rVV10": [-0.14, 0.56, 8.9, 9.7, 10.3], "optB88-vdW": [-0.12, 0.55, 9.0, 9.8, 10.4], "RPBE": [-0.26, 0.4, 10.6, 11.2, 11.6], "bonds_at_the_saddle": "C–H 1.54 Å", "log10_prefactor": 14.7}, {"step": "C2H4* → CH2CH* + H*", "times": "2", "rev-vdW-DF2": [-0.07, 0.45, 9.0, 9.5, 9.9], "r²SCAN+rVV10": [-0.17, 0.44, 9.0, 9.6, 10.0], "optB88-vdW": [0.08, 0.56, 7.8, 8.6, 9.1], "RPBE": [0.13, 0.62, 7.2, 8.1, 8.7], "bonds_at_the_saddle": "C–H 1.61 Å", "log10_prefactor": 13.5}, {"step": "CHCO* → CO* + CH*", "rev-vdW-DF2": [-1.19, 0.24, 11.0, 11.4, 11.7], "r²SCAN+rVV10": [-1.33, 0.2, 11.4, 11.8, 12.0], "optB88-vdW": [-1.13, 0.32, 10.1, 10.7, 11.0], "RPBE": [-1.11, 0.31, 10.2, 10.8, 11.1], "bonds_at_the_saddle": "C–C 1.59 Å", "log10_prefactor": 13.5}, {"step": "CH2CH* → C2H2* + H*", "times": "2", "rev-vdW-DF2": [-0.42, 0.22, 11.4, 11.7, 11.9], "r²SCAN+rVV10": [-0.46, 0.21, 11.4, 11.7, 11.9], "optB88-vdW": [-0.37, 0.27, 10.8, 11.2, 11.5], "RPBE": [-0.35, 0.28, 10.8, 11.1, 11.4], "bonds_at_the_saddle": "C–H 1.50 Å", "log10_prefactor": 13.6}, {"step": "CO* → CO(g)", "times": "2", "rev-vdW-DF2": [2.1, 2.1, -5.7, -1.9, 0.7], "r²SCAN+rVV10": [2.3, 2.3, -7.8, -3.7, -0.8], "optB88-vdW": [2.0, 2.0, -4.6, -1.0, 1.5], "RPBE": [1.58, 1.58, -0.2, 2.7, 4.6], "log10_prefactor": 16.6}, {"step": "2 CH* → C2H2*", "times": "1/2", "rev-vdW-DF2": [0.46, 1.14, 0.6, 2.8, 4.3], "r²SCAN+rVV10": [0.57, 1.21, -0.1, 2.1, 3.7], "optB88-vdW": [0.4, 1.13, 0.7, 2.9, 4.4], "RPBE": [0.4, 1.13, 0.8, 2.9, 4.4], "bonds_at_the_saddle": "C–C 2.31 Å", "log10_prefactor": 12.8}, {"step": "C2H2* → CHC* + H*", "times": "5/2", "rev-vdW-DF2": [0.27, 0.97, 4.6, 6.2, 7.3], "r²SCAN+rVV10": [0.17, 0.93, 5.1, 6.6, 7.7], "optB88-vdW": [0.4, 1.09, 3.3, 5.1, 6.4], "RPBE": [0.39, 1.09, 3.3, 5.1, 6.4], "bonds_at_the_saddle": "C–H 1.61 Å", "log10_prefactor": 14.7}, {"step": "CH* + C* → CHC*", "rev-vdW-DF2": [0.45, 1.33, -1.1, 1.3, 3.1], "r²SCAN+rVV10": [0.57, 1.42, -2.1, 0.5, 2.4], "optB88-vdW": [0.45, 1.31, -1.0, 1.5, 3.2], "RPBE": [0.42, 1.3, -0.8, 1.6, 3.3], "bonds_at_the_saddle": "C–C 2.29 Å", "log10_prefactor": 13.0}, {"step": "CHC* → C2* + H*", "times": "7/2", "rev-vdW-DF2": [0.56, 1.32, 0.6, 2.9, 4.5], "r²SCAN+rVV10": [0.49, 1.31, 0.7, 2.9, 4.5], "optB88-vdW": [0.6, 1.36, 0.2, 2.6, 4.2], "RPBE": [0.59, 1.35, 0.3, 2.6, 4.2], "bonds_at_the_saddle": "C–H 1.63 Å", "log10_prefactor": 14.5}, {"step": "2 H* → H2*, with no saddle by assumption", "times": "15/2", "note": "Many starts of H2* fell apart as they relaxed on the learned potential PET-MAD, so the simulation lets it split and rejoin with no saddle, beside any path that has one. DFT didn't test that.", "reaction_energy_eV": {"rev-vdW-DF2": 0.57, "r²SCAN+rVV10": 0.62, "optB88-vdW": 0.53, "RPBE": 0.53}}, {"step": "H2* → H2(g)", "times": "15/2", "rev-vdW-DF2": [0.47, 0.47, 9.4, 10.2, 10.7], "r²SCAN+rVV10": [0.65, 0.65, 7.4, 8.6, 9.3], "optB88-vdW": [0.39, 0.39, 10.3, 10.9, 11.3], "RPBE": [0.22, 0.22, 12.0, 12.3, 12.6], "log10_prefactor": 14.3}, {"step": "Rh* → Rh(s)", "reaction_energy_eV": {"rev-vdW-DF2": -1.55, "r²SCAN+rVV10": -1.62, "optB88-vdW": -1.47, "RPBE": -1.36}}]}, {"dose": "HCOOH", "sum": "7 HCOOH(g) + 7/2 C2* → 14 CO(g) + 7 H2(g)", "steps": [{"step": "HCOOH(g) → HCOOH*", "times": "7", "rev-vdW-DF2": [-0.74, 0.0, 5.1, 5.0, 5.0], "r²SCAN+rVV10": [-0.93, 0.0, 5.1, 5.0, 5.0], "optB88-vdW": [-0.77, 0.0, 5.1, 5.0, 5.0], "RPBE": [-0.09, 0.0, 2.2, 2.2, 2.2]}, {"step": "HCOOH* → HCOO* + H*", "times": "7", "rev-vdW-DF2": [-0.62, 0.4, 10.5, 11.0, 11.3], "r²SCAN+rVV10": [-0.79, 0.4, 10.6, 11.0, 11.3], "optB88-vdW": [-0.61, 0.41, 10.4, 10.9, 11.2], "RPBE": [-0.42, 0.46, 9.9, 10.4, 10.9], "bonds_at_the_saddle": "O–H 1.58 Å", "log10_prefactor": 14.5}, {"step": "HCOO* → HCO* + O*", "times": "7", "rev-vdW-DF2": [0.29, 1.15, 0.7, 2.8, 4.2], "r²SCAN+rVV10": [0.28, 1.17, 0.5, 2.6, 4.1], "optB88-vdW": [0.36, 1.21, 0.2, 2.3, 3.8], "RPBE": [0.52, 1.4, -1.9, 0.6, 2.4], "bonds_at_the_saddle": "C–O 1.78 Å", "log10_prefactor": 12.9}, {"step": "HCO* → CO* + H*", "times": "14", "rev-vdW-DF2": [-1.08, 0.34, 10.3, 10.8, 11.2], "r²SCAN+rVV10": [-1.15, 0.31, 10.7, 11.2, 11.5], "optB88-vdW": [-1.01, 0.39, 9.8, 10.4, 10.9], "RPBE": [-1.15, 0.35, 10.2, 10.8, 11.2], "bonds_at_the_saddle": "C–H 1.19 Å", "log10_prefactor": 13.9}, {"step": "C2* + H* → CHC*", "times": "7/2", "rev-vdW-DF2": [-0.56, 0.76, 5.5, 6.9, 7.9], "r²SCAN+rVV10": [-0.49, 0.82, 4.8, 6.4, 7.4], "optB88-vdW": [-0.6, 0.76, 5.5, 6.9, 7.9], "RPBE": [-0.59, 0.76, 5.5, 6.9, 7.9], "bonds_at_the_saddle": "C–H 1.63 Å", "log10_prefactor": 13.6}, {"step": "CHC* + H* → C2H2*", "times": "7/2", "rev-vdW-DF2": [-0.27, 0.7, 6.0, 7.3, 8.3], "r²SCAN+rVV10": [-0.17, 0.75, 5.4, 6.8, 7.8], "optB88-vdW": [-0.4, 0.7, 6.0, 7.3, 8.3], "RPBE": [-0.39, 0.7, 6.0, 7.3, 8.2], "bonds_at_the_saddle": "C–H 1.61 Å", "log10_prefactor": 13.5}, {"step": "C2H2* → 2 CH*", "times": "7/2", "rev-vdW-DF2": [-0.46, 0.68, 6.0, 7.1, 8.0], "r²SCAN+rVV10": [-0.57, 0.65, 6.3, 7.4, 8.2], "optB88-vdW": [-0.4, 0.73, 5.4, 6.7, 7.6], "RPBE": [-0.4, 0.72, 5.5, 6.8, 7.7], "bonds_at_the_saddle": "C–C 2.31 Å", "log10_prefactor": 13.1}, {"step": "CO* → CO(g)", "times": "14", "values": "as above"}, {"step": "CH* + O* → HCO*", "times": "7", "rev-vdW-DF2": [0.4, 1.68, -4.6, -1.5, 0.7], "r²SCAN+rVV10": [0.52, 1.84, -6.3, -2.9, -0.4], "optB88-vdW": [0.36, 1.69, -4.6, -1.5, 0.7], "RPBE": [0.28, 1.66, -4.4, -1.3, 0.9], "bonds_at_the_saddle": "C–O 1.81 Å", "log10_prefactor": 13.3}, {"step": "2 H* → H2*", "times": "7", "rev-vdW-DF2": [0.57, 0.59, 7.6, 8.9, 9.8], "r²SCAN+rVV10": [0.62, 0.63, 7.1, 8.5, 9.4], "optB88-vdW": [0.53, 0.57, 8.1, 9.3, 10.1], "RPBE": [0.53, 0.55, 8.1, 9.3, 10.1], "bonds_at_the_saddle": "H–H 1.17 Å", "log10_prefactor": 14.1}, {"step": "H2* → H2(g)", "times": "7", "values": "as above"}]}]}, "competing_reactions": {"fastest_steps_of_each_reactant_and_ligand": {"Rh(C2H4)2(acac)*": [{"step": "Rh(C2H4)2(acac)* → Rh(CH3C(O)CHC(CH2)O)(C2H4)2* + H*", "values": "as above"}, {"step": "Rh(C2H4)2(acac)* → Rh(C2H4)(acac)* + C2H4*", "note": "Its top is the highest of several saddles.", "rev-vdW-DF2": [-0.13, 0.38, 9.3, 10.0, 10.4], "r²SCAN+rVV10": [-0.14, 0.44, 8.7, 9.4, 10.0], "optB88-vdW": [-0.09, 0.43, 8.8, 9.6, 10.1], "RPBE": [-0.2, 0.51, 8.0, 8.9, 9.5], "bonds_at_the_saddle": "Rh–C 2.12 Å", "log10_prefactor": 13.3}, {"step": "Rh(C2H4)2(acac)* → Rh(C2H4)2* + acac*", "rev-vdW-DF2": [0.0, 0.45, 9.1, 9.9, 10.5], "r²SCAN+rVV10": [0.02, 0.56, 7.9, 8.9, 9.7], "optB88-vdW": [0.07, 0.45, 9.0, 9.9, 10.5], "RPBE": [-0.17, 0.38, 9.8, 10.5, 11.0], "bonds_at_the_saddle": "Rh–O 2.90 Å", "log10_prefactor": 13.9}, {"step": "Rh(C2H4)2(acac)* → Rh(C2H4)2(acac)(g)", "rev-vdW-DF2": [2.46, 2.46, -6.2, -1.6, 1.6], "r²SCAN+rVV10": [3.12, 3.12, -13.2, -7.4, -3.3], "optB88-vdW": [2.48, 2.48, -6.4, -1.8, 1.4], "RPBE": [-0.47, 0.0, 13.0, 13.1, 13.1], "log10_prefactor": 20.0}], "HCOOH*": [{"step": "acac* + HCOOH* → Hacac* + HCOO*", "rev-vdW-DF2": [-0.51, 0.05, 12.4, 12.3, 12.3], "r²SCAN+rVV10": [-0.61, 0.02, 12.7, 12.6, 12.5], "optB88-vdW": [-0.51, 0.03, 12.5, 12.5, 12.4], "RPBE": [-0.36, 0.27, 10.0, 10.4, 10.6], "bonds_at_the_saddle": "O–H 1.19 Å, O–H 1.26 Å", "log10_prefactor": 12.7}, {"step": "HCOOH* → HCOO* + H*", "values": "as above"}, {"step": "HCOOH* → HCOOH(g)", "rev-vdW-DF2": [0.74, 0.74, 9.0, 10.2, 11.1], "r²SCAN+rVV10": [0.93, 0.93, 6.9, 8.5, 9.6], "optB88-vdW": [0.77, 0.77, 8.6, 9.9, 10.8], "RPBE": [0.09, 0.09, 13.0, 13.1, 13.1], "log10_prefactor": 16.7}], "C2H4*": [{"step": "C2H4* → CH2CH* + H*", "values": "as above"}, {"step": "C2H4* → C2H4(g)", "rev-vdW-DF2": [1.26, 1.26, 3.3, 5.4, 6.9], "r²SCAN+rVV10": [1.49, 1.49, 0.7, 3.3, 5.1], "optB88-vdW": [1.23, 1.23, 3.6, 5.7, 7.2], "RPBE": [0.51, 0.51, 11.2, 12.0, 12.5], "log10_prefactor": 16.5}, {"step": "C2H4* → 2 CH2*", "rev-vdW-DF2": [0.23, 1.23, 0.4, 2.6, 4.1], "r²SCAN+rVV10": [0.11, 1.25, 0.2, 2.4, 3.9], "optB88-vdW": [0.42, 1.32, -0.6, 1.7, 3.4], "RPBE": [0.47, 1.39, -1.3, 1.1, 2.8], "bonds_at_the_saddle": "C–C 1.97 Å", "log10_prefactor": 13.4}], "acac*": [{"step": "acac* + HCOOH* → Hacac* + HCOO*", "values": "as above"}, {"step": "acac* → CH3C(O)CHC(CH2)O* + H*", "rev-vdW-DF2": [-0.29, 0.39, 10.5, 11.1, 11.4], "r²SCAN+rVV10": [-0.41, 0.32, 11.2, 11.6, 11.9], "optB88-vdW": [-0.25, 0.46, 9.8, 10.4, 10.9], "RPBE": [-0.26, 0.43, 10.1, 10.7, 11.2], "bonds_at_the_saddle": "C–H 1.42 Å", "log10_prefactor": 14.5}]}, "the_precursor_alone": {"about": "One dose and purge of the precursor on the clean face at 400 °C, in rev-vdW-DF2's simulation.", "gases_given_off_less_taken_up_per_nm2": {"H2(g)": 11, "CO(g)": 4.7, "C2H4(g)": 3.1, "Rh(C2H4)2(acac)(g)": -2.4, "C2H2(g)": 0.052, "CH2CO(g)": 0.022}, "left_on_each_nm2": {"C2*": 4.1, "C*": 1.8, "CHC*": 0.056}, "one_of_its_routes": "Rh(C2H4)2(acac)(g) → Rh(s) + 2 C2H4(g) + 2 CO(g) + 7/2 H2(g) + 3/2 C2*", "steps": [{"step": "Rh(C2H4)2(acac)(g) → Rh(C2H4)2(acac)*", "values": "as above"}, {"step": "Rh(C2H4)2(acac)* → Rh(C2H4)2* + acac*", "values": "as above"}, {"step": "acac* → CH3C(O)CHC(CH2)O* + H*", "values": "as above"}, {"step": "CH3C(O)CHC(CH2)O* → CH2C(O)CHC(CH2)O* + H*", "values": "as above"}, {"step": "CH2C(O)CHC(CH2)O* → CH2C(O)CHC(CH)O* + H*", "values": "as above"}, {"step": "CH2C(O)CHC(CH)O* → CH2C(O)CHCO* + CH*", "values": "as above"}, {"step": "Rh(C2H4)2* → Rh(C2H4)* + C2H4*", "values": "as above"}, {"step": "CH2C(O)CHCO* → CH2C(CH)O* + CO*", "values": "as above"}, {"step": "CH2C(CH)O* → CH2C(C)O* + H*", "values": "as above"}, {"step": "CH2C(C)O* → CH2CO* + C*", "values": "as above"}, {"step": "Rh(C2H4)* → Rh* + C2H4*", "values": "as above"}, {"step": "CH2CO* → CHCO* + H*", "values": "as above"}, {"step": "CHCO* → CO* + CH*", "values": "as above"}, {"step": "C2H4* → C2H4(g)", "times": "2", "values": "as above"}, {"step": "CO* → CO(g)", "times": "2", "values": "as above"}, {"step": "CH* → C* + H*", "times": "1/2", "rev-vdW-DF2": [0.28, 1.03, 3.5, 5.2, 6.4], "r²SCAN+rVV10": [0.17, 0.98, 3.9, 5.6, 6.8], "optB88-vdW": [0.35, 1.09, 2.8, 4.6, 5.9], "RPBE": [0.37, 1.1, 2.7, 4.5, 5.9], "bonds_at_the_saddle": "C–H 1.61 Å", "log10_prefactor": 14.2}, {"step": "CH* + C* → CHC*", "times": "3/2", "values": "as above"}, {"step": "CHC* → C2* + H*", "times": "3/2", "values": "as above"}, {"step": "2 H* → H2*, with no saddle by assumption", "times": "7/2", "values": "as above"}, {"step": "H2* → H2(g)", "times": "7/2", "values": "as above"}, {"step": "Rh* → Rh(s)", "values": "as above"}]}, "by_thermodynamics": {"about": "Each reactant's most favourable overall reaction by itself or with the film, whatever its rate, among the calculated solids and this network's gases, by rev-vdW-DF2's free energy at 300 °C.", "Rh(C2H4)2(acac)": {"reaction": "Rh(C2H4)2(acac)(g) → Rh(s) + 17/4 C(s) + CO2(g) + 15/4 CH4(g)", "electronic energy, and free energy at 200, 300 and 400 °C with each gas at 1 bar, in eV": {"rev-vdW-DF2": [-3.92, -6.36, -6.82, -7.26], "r²SCAN+rVV10": [-3.89, -6.33, -6.79, -7.23], "optB88-vdW": [-3.87, -6.32, -6.78, -7.22], "RPBE": [-3.81, -6.25, -6.71, -7.15]}, "agreement": "The functionals agree on the sign at 300 °C, where they differ by up to 0.11 eV, or 2% of its mean size."}, "HCOOH": {"reaction": "HCOOH(g) → 3/4 CO2(g) + 1/4 CH4(g) + 1/2 H2O(g)", "electronic energy, and free energy at 200, 300 and 400 °C with each gas at 1 bar, in eV": {"rev-vdW-DF2": [-0.48, -0.78, -0.84, -0.9], "r²SCAN+rVV10": [-0.51, -0.81, -0.87, -0.93], "optB88-vdW": [-0.5, -0.8, -0.86, -0.92], "RPBE": [-0.62, -0.92, -0.98, -1.04]}, "agreement": "The functionals agree on the sign at 300 °C, where they differ by up to 0.14 eV, or 16% of its mean size."}}, "decomposition_in_the_gas": {"method": "Single points in Gaussian bases in our DFT code, on PBE0-D3(BJ) structures, for the single steps that a search with the learned potential OrbMol-v2 found likeliest. Saddles have transition-state theory's rates, and bonds that break without one a ceiling, from rejoining at every collision. The rates are for 10 Pa of the vapour in 100 Pa of N2, and are forward ones alone, so less is lost where the products rejoin. Surfaces, chains and routes of several steps aren't counted, and can be far faster. Against 5 measured rates of silanes' and aluminium alkyls' eliminations at high pressure, the rates were off by a mean factor of 18.1 in ωB97M-V, 19.8 in PBE0-D3(BJ) and 86.0 in r²SCAN-D4. As free-energy barriers, in ωB97M-V, 8 differences between them of over 0.2 eV (0.68 on average) were 29% off, and 100% had the right sign. So ωB97M-V missed our pass mark (tenfold, with differences under 50% off and 85% right in sign). No transition metal's rate was checked, nor the slowing at low pressure. These rates aren't in the simulation.", "Rh(C2H4)2(acac)": {"fastest_at_400_°C": "Rh(C2H4)2(acac) → Rh(C2H4)(acac) + C2H4", "log10 of a ceiling on the calculated channels' forward rate per second at 200, 300 and 400 °C": {"ωB97M-V": [1.4, 4.4, 6.1], "PBE0-D3(BJ)": [0.0, 3.3, 5.5], "r²SCAN-D4": [-1.6, 2.0, 4.5], "ωB97M(2)": [-1.4, 2.2, 4.6], "CCSD(T)": [-1.0, 2.5, 4.9]}}, "HCOOH": {"fastest_at_400_°C": "HCOOH → H2O + CO", "log10 of the calculated channels' forward rate per second at 200, 300 and 400 °C": {"ωB97M-V": [-18.4, -13.1, -9.4], "PBE0-D3(BJ)": [-18.0, -12.8, -9.1], "r²SCAN-D4": [-16.7, -11.7, -8.2], "ωB97M(2)": [-18.3, -13.0, -9.3], "CCSD(T)": [-18.4, -13.1, -9.3]}}}}, "simulated_growth": {"about": "Simulated every 25 °C. Growth is the metal's atoms a nm² in the last cycle, and counts from 0.15. It's unlimited, as in chemical vapour deposition, if it's over 30 or if a dose of the precursor by itself still deposits over a quarter as much after 200 to 1,900 s of it, on the shared steps, which lack any traps or routes that this cycle's add. That deposit may then still be changing, by tenfold or more. What one reactant deposits otherwise is named at about that share, and etching is a net loss of the metal. Such rates assume an endless supply of gas. Self-limited growth needn't be saturated, since the cycle may clear the residues that stop a reactant by itself. A window is where growth is self-limited, the metal's share of the deposit is within 9 at.% of the film's, the precursor doesn't go on depositing with its residues, and no foreign solid is named. One is named only if it's favoured at the end of every dose (in unlimited growth, of the precursor's), among the elements and the incomplete set of compounds, nearly all binary, that were calculated. The face also has to hold over one atom a nm² of each of its foreign elements, even if only in whole ligands, so a solid may be favoured within a window too. Of several, the one that gains most for each of its atoms is named, though another may be more stable. All four functionals put every checked deposition from a halide, a carbonyl or RuO4 too far uphill, by about half of its enthalpy's mean size, so a lack of growth, or etching, may be false even where they agree.", "doubt": "The precursor's carbon has no sink in the model's main runs, so any that stays shuts the face, and limits the growth by assumption. A lack of deposition by the precursor alone, or a window's upper end, is therefore no sign that it's stable. In the other limit, if its carbon can also become graphite with no barrier, which may be too easy, the precursor alone first goes on depositing at 150 °C in rev-vdW-DF2. Only bare C atoms and chains become graphite, so any other fragments can jam the face, and delay that by over 100 K. Whether rev-vdW-DF2 has a window rests on which adsorbates are assumed to crowd each other.", "rev-vdW-DF2": {"outcomes": {"50 to 250 °C": "no growth of Rh, with solid C favoured", "275 to 400 °C": "self-limited growth, with solid C favoured", "425 to 650 °C": "self-limited growth"}, "°C": [100, 150, 200, 250, 300, 350, 400], "Rh in a cycle": [0, 0, 0.005, 0.1, 0.82, 1.8, 2.4], "Rh from the precursor alone, with no sink for its carbon": [0, 0, 0, 0, 0, 0, 0], "Rh from the precursor alone, if its residues can form solids, and its carbon graphite, with no barrier": [0.028, 0.38, 3.2, 44, 410, 2700, 13000], "C left in broken ligands by its first dose": [14, 13, 10, 9.7, 10, 10, 10], "at_250_°C_where_the_cycles_give_no_growth": {"left_on_each_nm2": {"CH*": 3.7, "CHC*": 2.3, "O*": 2.0, "C2*": 0.45}, "most_limiting_step": "CH2CH* + H* → C2H4*, in the dose and purge of HCOOH. Its barrier on the bare face is 0.52 eV. Made ten times faster both ways, it raises the growth a few cycles later from 0.1 to 0.63, the most of 34 tried that pile up no residue. Over the last 20 of 200 more cycles the mean growth is 0.63 with that haste, and 0.1 without."}}, "r²SCAN+rVV10": {"outcomes": {"50 to 250 °C": "no growth of Rh, with solid C favoured", "275 to 425 °C": "self-limited growth, with solid C favoured", "450 to 650 °C": "self-limited growth"}, "°C": [100, 150, 200, 250, 300, 350, 400], "Rh in a cycle": [0, 0, 0, 0.048, 0.86, 2.5, 2.7], "Rh from the precursor alone, with no sink for its carbon": [0, 0, 0, 0, 0, 0.0064, 0.0066], "Rh from the precursor alone, if its residues can form solids, and its carbon graphite, with no barrier": [0.016, 0.027, 1.5, 25, 250, 1800, 8900], "C left in broken ligands by its first dose": [16, 15, 12, 12, 11, 11, 12], "at_250_°C_where_the_cycles_give_no_growth": {"left_on_each_nm2": {"CH*": 3.1, "O*": 2.3, "CHC*": 2.1, "CH3C*": 1.9}, "most_limiting_step": "CH2CH* + H* → C2H4*, in the dose and purge of HCOOH. Its barrier on the bare face is 0.62 eV. Made ten times faster both ways, it raises the growth a few cycles later from 0.048 to 0.32, the most of 33 tried that pile up no residue. Over the last 20 of 200 more cycles the mean growth is 0.32 with that haste, and 0.048 without."}}, "optB88-vdW": {"outcomes": {"50 to 225 °C": "no growth of Rh, with solid C favoured", "250 to 375 °C": "self-limited growth, with solid C favoured", "400 to 650 °C": "self-limited growth"}, "°C": [100, 150, 200, 250, 300, 350, 400], "Rh in a cycle": [0, 0, 0.0083, 0.23, 2.0, 2.6, 3.0], "Rh from the precursor alone, with no sink for its carbon": [0, 0, 0, 0.0062, 0.011, 0.013, 0.017], "Rh from the precursor alone, if its residues can form solids, and its carbon graphite, with no barrier": [0.0087, 0.78, 13, 170, 1400, 8500, 39000], "C left in broken ligands by its first dose": [15, 13, 12, 11, 11, 11, 11], "at_225_°C_where_the_cycles_give_no_growth": {"left_on_each_nm2": {"CH*": 3.6, "O*": 3.5, "CHC*": 2.0, "CH3C*": 1.0}, "most_limiting_step": "CH2CH* + H* → C2H4*, in the dose and purge of HCOOH. Its barrier on the bare face is 0.48 eV. Made ten times faster both ways, it raises the growth a few cycles later from 0.048 to 0.31, the most of 37 tried that pile up no residue. Over the last 20 of 200 more cycles the mean growth is 0.31 with that haste, and 0.048 without."}}, "RPBE": {"outcomes": {"50 to 650 °C": "no growth of Rh"}, "°C": [100, 150, 200, 250, 300, 350, 400], "Rh in a cycle": [0, 0, 0, 0, 0, 0, 0], "Rh from the precursor alone, with no sink for its carbon": [0, 0, 0, 0, 0, 0, 0], "Rh from the precursor alone, if its residues can form solids, and its carbon graphite, with no barrier": [0, 0, 0, 0, 0, 0, 0], "C left in broken ligands by its first dose": [0, 0, 0, 0, 0, 0, 0], "at_400_°C_where_the_cycles_give_no_growth": {"left_on_each_nm2": {"O*": 1.8}, "most_limiting_step": "Rh(C2H4)2(acac)* → Rh(C2H4)2* + acac*, in the dose and purge of Rh(C2H4)2(acac). Its barrier on the bare face is 0.38 eV. Made ten times faster both ways, it raises the growth a few cycles later from 4.2e-08 to 3.6e-07, the most of 9 tried that pile up no residue. Over the last 20 of 200 more cycles the mean growth is 3.6e-07 with that haste, and 4.2e-08 without."}}, "rev-vdW-DF2, if every adsorbate crowds every other": {"50 to 250 °C": "no growth of Rh, with solid C favoured", "275 to 375 °C": "self-limited growth, with solid C favoured", "400 to 650 °C": "self-limited growth"}}, "one_simulated_cycle": {"about": "Cycle 5 of rev-vdW-DF2's simulation at 350 °C, on each nm². Only the largest amounts are given.", "doses": [{"dose": "Rh(C2H4)2(acac)", "gases_given_off_less_taken_up": {"H2(g)": 8.0, "CO(g)": 4.0, "C2H4(g)": 2.6, "Rh(C2H4)2(acac)(g)": -1.8, "CO2(g)": 0.043, "C2H2(g)": 0.037, "CH2CO(g)": 0.0092}, "left_after_its_purge": {"C2*": 3.7, "C*": 1.6, "CHC*": 0.46, "CH*": 0.31}}, {"dose": "HCOOH", "gases_given_off_less_taken_up": {"HCOOH(g)": -250000, "H2(g)": 240000, "CO2(g)": 240000, "CO(g)": 2500, "H2O(g)": 2500, "C2H4(g)": 1.3, "C2H2(g)": 0.42}, "left_after_its_purge": {"C*": 3.1, "O*": 0.43}}]}, "simulated_window_up_to_400_°C": {"rev-vdW-DF2": "none", "r²SCAN+rVV10": "none", "optB88-vdW": "400 °C", "RPBE": "none", "agreement": "The functionals disagree on whether there is one.", "rev-vdW-DF2, if every adsorbate crowds every other": "400 °C", "what the precursor's own deposition leaves of each window if its carbon can also become graphite with no barrier": {"optB88-vdW": "none"}, "self-limited growth, without the window's other conditions": {"rev-vdW-DF2": "275 to 400 °C", "r²SCAN+rVV10": "275 to 400 °C", "optB88-vdW": "250 to 400 °C", "RPBE": "none"}}}